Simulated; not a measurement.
{"formula": "KCaPrBr6", "space_group": "P-31c", "property": "refractive index and optical absorption", "method": {"name": "r²SCAN+rVV10 by independent particles, moved to HSE06's gap, without excitons, local fields, phonons or spin–orbit coupling", "program": "our DFT code", "known_error": "We have no test with 4f electrons held in the core, and in our tests on 54 other crystals with direct gaps over 1.2 eV, it missed the refractive index measured below the gap by 3% on average."}, "notes": ["The 4f electrons of Pr are held in the core, so every transition from or to them is missing, and the real crystal can absorb light below these onsets.", "The onsets rest on HSE06's gap, which is too narrow in such halides, and leave out excitons, which lower a real edge and so take back part of that error. In our tests on five, that gap lay from 1.5 eV under the measured edge of absorption to 0.3 above it.", "The remaining notes are on the crystal's structure and ground state.", "Pr is calculated as trivalent, with its 4f electrons held in the core, so their moment and levels are left out. Its PAW file is pslibrary's, regenerated with an added f projector that was set by agreement with VASP.", "The gap in r²SCAN+rVV10 is usually too narrow, but the 4f levels that are left out, above all Pr's and Tb's, can really lie inside a wide gap, and make the real one narrower still."], "values": {"refractive_index_at_long_wavelengths": 1.75, "electronic_permittivity": 3.05, "refractive_index_at_589_nm": 1.78, "refractive_index_at_589_nm_by_polarisation": {"across c": 1.79, "along c": 1.77}, "birefringence_at_long_wavelengths": 0.016, "birefringence_at_589_nm": 0.017, "abbe_number": 30, "onset_of_direct_absorption_at_1_per_μm_eV": 5.47, "onset_above_band_gap_eV": 0.09, "onset_of_direct_absorption_at_10_per_μm_eV": 5.58, "direct_absorption_at_589_nm_per_μm": 0, "efficiency_of_an_ideal_solar_cell_0.5_μm_thick_by_direct_absorption_percent": 0.0}, "structure": {"cell": {"a": 7.494, "c": 13.572}, "sites": [["K", "2b", 0, 0, 0], ["Ca", "2c", "1/3", "2/3", 0.25], ["Pr", "2d", "2/3", "1/3", 0.25], ["Br", "12i", 0.0035, 0.3674, 0.1285]], "relaxed_in": "r²SCAN+rVV10", "starting_structure": "a calculated one from the Alexandria database"}, "ground_state": {"method": "r²SCAN+rVV10", "program": "our DFT code", "energy_above_hull_meV_per_atom": 48, "magnetic_order_without_4f_moments": "none"}, "notes_on_the_results": {"notes": ["Every transition is moved up by 0.75 eV, which makes the least direct gap 5.46 eV, as in HSE06. The band gap in HSE06 is 5.38 eV, and without phonons nothing is absorbed between the two.", "The transition across r²SCAN+rVV10's least direct gap, at M, is forbidden or nearly so: its Kane energy 2|p|²/m is under 0.01 eV. The first transition at that point whose mean Kane energy is 1 eV or more lies 0.43 eV higher.", "The polarisations' onsets lie close together: their spread, from where one reaches 1 per μm to where all do, is 0.04 eV.", "Up to 12 eV, the mean ε₂, smoothed by 0.1 eV, has peaks of 3.7 at 6.0 eV, 5.0 at 7.6 eV and 4.1 at 8.8 eV."]}, "run_times": {"this_property": ["Our DFT code, HSE06 single point with band energies (18 atoms, 12 k-points, bands at 3 k-points): 2.4 min on 16 vCPUs (AMD EPYC).", "Our DFT code, r²SCAN+rVV10 single point with independent-particle optics (18 atoms, 32 k-points, 204 bands, k·p interpolation between the k-points): 4.2 min on 4 vCPUs (Intel Xeon).", "Our DFT code, r²SCAN+rVV10 single point with independent-particle optics (18 atoms, 32 k-points, 1 k-point for the optics, 80 empty bands): 1.8 min on 4 vCPUs (Intel Xeon).", "Together these used 63 vCPU-minutes."]}}